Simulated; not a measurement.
{"formula": "RhSbSe", "space_group": "P2_13", "property": "Seebeck coefficient against doping and temperature", "of": {"carriers": "holes"}, "method": {"name": "Boltzmann equation at a constant relaxation time, on HSE06's bands with spin–orbit coupling, as our own script fitted them to its levels and r²SCAN's", "program": "The DFT code and BoltzTraP2 26.3.1", "known_error": "In our tests on 16 doped crystals with gaps under 1 eV in r²SCAN, it missed 66 measured coefficients by 20 μV/K in the median, and nine in ten by under 70."}, "notes": ["BoltzTraP2 interpolated the bands from 259 k-points that symmetry leaves distinct, and misses further points near the edges by about 2 meV.", "Each mass is that of one parabolic band with as many holes and the same conductivity or Seebeck coefficient. Those are of the holes alone, and count the undoped crystal's own among them.", "While one sign of carrier conducts, the coefficient depends on how the relaxation time changes with energy, and not on its length. The second set of values has scattering in proportion to the density of states, which in doped crystals missed measurements by more, nearly always falling short, and sometimes had the wrong sign.", "Doping only moves the Fermi level in the static crystal's bands, which is crude at 10²¹ per cm³. Phonon drag and polarons are left out, and whether the crystal can be so doped or so heated isn't calculated."], "caution": "Some of these results are doubtful; see the notes after them.", "structure": {"cell": {"a": 6.224}, "sites": [["Rh", "4a", 0.2539, 0.2539, 0.2539], ["Sb", "4a", 0.6271, 0.6271, 0.6271], ["Se", "4a", 0.8713, 0.8713, 0.8713]], "relaxed_in": "r²SCAN", "starting_structure": "a calculated one from the Materials Project"}, "values": {"net_doping_per_cm3": [1e+18, 1e+19, 1e+20, 1e+21], "seebeck_coefficient_microvolt_per_K": {"300 K": [523, 328, 160, 54], "600 K": [642, 445, 256, 100], "900 K": [658, 505, 311, 134]}, "seebeck_coefficient_with_scattering_by_density_of_states_microvolt_per_K": {"300 K": [450, 255, 87, 11], "600 K": [553, 356, 170, 36], "900 K": [596, 420, 227, 67]}, "conductivity_over_relaxation_time_1e18_per_ohm_m_s": {"300 K": [0.082, 0.82, 7.8, 64], "600 K": [0.072, 0.72, 7.0, 56], "900 K": [0.066, 0.6, 5.9, 49]}, "undoped_seebeck_coefficient_microvolt_per_K": {"600 K": 635, "900 K": 365}, "undoped_seebeck_coefficient_with_scattering_by_density_of_states_microvolt_per_K": {"600 K": 841, "900 K": 514}, "undoped_conductivity_over_relaxation_time_1e18_per_ohm_m_s": {"600 K": 0.00032, "900 K": 0.023}, "undoped_carriers_of_each_sign_per_cm3": {"600 K": 3500000000000000.0, "900 K": 2.8e+17}, "fermi_level_below_the_valence_band_top_eV": {"300 K": [-0.09, -0.03, 0.05, 0.21], "600 K": [-0.25, -0.13, 0.0, 0.19], "900 K": [-0.43, -0.26, -0.07, 0.15]}, "conductivity_mass_in_electron_masses": {"300 K": [0.34, 0.34, 0.36, 0.44], "600 K": [0.39, 0.39, 0.4, 0.5], "900 K": [0.47, 0.47, 0.48, 0.58]}, "seebeck_mass_in_electron_masses": {"300 K": [1.3, 1.3, 1.4, 1.8], "600 K": [1.6, 1.6, 1.7, 1.8], "900 K": [1.7, 1.7, 1.7, 1.7]}, "highest_power_factor_over_relaxation_time_1e10_W_per_m_K2_s": {"300 K": 25, "600 K": 64, "900 K": 92}, "doping_at_that_power_factor_per_cm3": {"300 K": 4e+20, "600 K": 5e+20, "900 K": 6e+20}, "seebeck_coefficient_at_that_power_factor_microvolt_per_K": {"300 K": 96, "600 K": 145, "900 K": 167}, "with_a_coefficient_of_at_least_100_microvolt_per_K": {"highest_power_factor_over_relaxation_time_1e10_W_per_m_K2_s": {"300 K": 25}, "doping_at_that_power_factor_per_cm3": {"300 K": 3e+20}, "seebeck_coefficient_at_that_power_factor_microvolt_per_K": {"300 K": 102}}, "gap_of_these_bands_eV": 1.13}, "ground_state": {"method": "r²SCAN", "program": "dft", "energy_above_hull_meV_per_atom": 0, "magnetic_order": "none"}, "notes_on_the_results": {"notes": ["The bands are r²SCAN's, corrected by a fit to HSE06's own levels at 46 k-points. Near the edges the fit misses a point that is left out of it by about 6 meV, on average.", "The bands have a gap of 1.13 eV, against a gap of 0.84 eV in r²SCAN with spin–orbit coupling.", "Within 0.3 eV of their top, the valence bands have maxima at a point near k = (0.37, 0.33, 0) (12 valleys, with one spin) and at a point near k = (0.37, 0.33, 0) (12 valleys, with one spin, 0.08 eV lower). Here k is in the reciprocal axes of the conventional cell. Valleys with a barrier of under 15 meV between them count as one. Where the coupling parts the spins, a valley that is named for a point may lie beside it.", "The undoped crystal's own electrons and holes change the coefficient by 10 μV/K or more up to 10¹⁸ per cm³ at 900 K, and the second set's often at heavier doping and lower temperature too. Those values hang on the gap, and on giving electrons and holes the same relaxation time.", "The undoped values hang on the gap, and the coefficient above all on the assumption that electrons and holes have the same relaxation time. At 600 K they hold only for a perfect crystal, since a real one's defects can outnumber so few carriers. At 600 K the coefficient can be tens of μV/K off, since the sums count no state over 18 kT from the Fermi level. At 300 K the gap is too wide for the sums to give them.", "The highest power factor is sought among the dopings of 10¹⁷ to 10²¹ per cm³ that give the coefficient the carriers' own sign, and leave the Fermi level within 0.5 eV of the gap. At 300 K its coefficient is under 100 μV/K in size, so the carriers' own conduction of heat would leave a poor thermoelectric.", "The remaining notes are on the crystal's structure and ground state.", "Without spin–orbit coupling, a narrow gap in r²SCAN of a compound of Sb, Te, Hg or Tl can be too wide as well as too narrow."]}, "run_times": {"this_property": ["r²SCAN+SOC single point with band energies, 9 runs (12 atoms, 5×5×5 k-mesh): from 16 s (bands at 2 k-points) to 64 s (bands at 68 k-points) on 16 vCPUs (AMD EPYC), summing to 5.8 min.", "Gaussian-process model of a hybrid's correction to the bands, 4 runs: 2 s each on 4 vCPUs (AMD EPYC), summing to 8 s.", "HSE06+SOC single point with band energies, 7 runs (12 atoms, 3×3×3 k-mesh, bands at 6 k-points, light settings): 1.8 to 3.5 min each on 32 vCPUs (AMD EPYC), summing to 16 min.", "BoltzTraP2, band interpolation and Boltzmann transport (12 atoms, 18 bands, 259 irreducible k-points): 12 s on 4 vCPUs (AMD EPYC).", "BoltzTraP2, band interpolation and search for valleys (12 atoms, 18 bands, 259 irreducible k-points): 9 s on 4 vCPUs (AMD EPYC).", "Together these used 10 vCPU-hours."]}}